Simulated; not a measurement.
{"formula": "Fr2NaAmI6", "space_group": "Fm-3m", "property": "effective masses", "method": {"name": "r²SCAN+rVV10 without spin–orbit coupling or phonons, as the bare bands' conductivity masses, averaged over each edge's carriers at 300 K", "program": "The DFT code and BoltzTraP2 26.3.1", "known_error": "We have no test on magnets or on f bands, whose masses depend strongly on the functional."}, "notes": ["The distance to the next band is the least at one k-point, among the states within 0.1 eV of the edge.", "The masses are averaged over magnetic domains.", "A density-of-states mass is that of one band with both spins which would hold as many carriers.", "Spin–orbit coupling splits a degenerate valence top, and in our tests on nine cubic crystals made the holes' density-of-states mass 1.8 times lighter.", "The moments are held in their order, which a real crystal may have lost at 300 K. Another order, even of nearly the same energy, can halve or double a heavy mass.", "In reality an actinide's 5f bands are much changed by spin–orbit coupling and by correlation, which are left out, so the figures for any edge that is made of them are only a rough guide.", "The remaining notes are on the crystal's structure and ground state.", "Nearly all the compounds of Am and Fr from which the hull is built are copies of like elements' compounds, so a missing competing phase is likelier than usual.", "A partly filled 5f shell has several states in r²SCAN, and a calculation can end in one that is up to 0.1 eV per atom above the lowest, with another gap and another ranking of the magnetic orders. In our tests against measurement, r²SCAN bound trivalent americium too weakly, by about 0.8 eV for each Am atom, and tetravalent by 0.4. So it can make americium divalent where it really isn't.", "The ground state's moments on americium are the spins alone, without the orbital moments that spin–orbit coupling brings. In trivalent americium, the usual kind, the orbital moment cancels the spin, so americium may really have no moment.", "r²SCAN puts the filled 5f levels of americium too high and the empty ones too low, so the real gap may be much wider than r²SCAN's, as it was by 1.5 to 2 eV in our tests of three dioxides.", "r²SCAN+rVV10 can choose the wrong magnetic order, or give one to a crystal that really has none."], "caution": "Some of these results are doubtful; see the notes after them.", "structure": {"cell": {"a": 12.243}, "sites": [["Fr", "8c", 0.25, 0.25, 0.25], ["Na", "4a", 0, 0, 0], ["Am", "4b", 0.5, 0.5, 0.5], ["I", "24e", 0.2503, 0, 0]], "relaxed_in": "r²SCAN+rVV10", "starting_structure": "a guess, made by putting other elements into another crystal's structure, with its cell estimated from like compounds, by learned potentials and a fit to DFT's volumes"}, "values": {"electron_mass_mₑ": 2.6, "electron_density_of_states_mass_mₑ": 1.7, "effective_density_of_conduction_states_at_300_K_per_cm3": 5.4e+19, "conduction_bottom_at": "L", "distance_to_the_next_conduction_band_of_its_spin_eV": 3.24, "distance_to_the_conduction_bottom_of_the_other_spin_eV": 2.84, "hole_mass_mₑ": 2.1, "hole_density_of_states_mass_mₑ": 3.5, "effective_density_of_valence_states_at_300_K_per_cm3": 1.6e+20, "valence_top_at": "Γ", "distance_to_the_next_valence_band_of_its_spin_eV": 0.0, "distance_to_the_valence_top_of_the_other_spin_eV": 0.41}, "ground_state": {"method": "r²SCAN+rVV10", "program": "dft", "energy_above_hull_meV_per_atom": 5, "magnetic_order": "ferromagnetic", "kind_of_order_is_decided_in_this_method": false}, "notes_on_the_results": {"notes": ["Two bands of one spin meet at the valence top, to within 5 meV.", "The gap of these bands, 0.20 eV, is well under HSE06's, 1.70, so their edges may be other states than the real ones, or have other shapes.", "The remaining notes are on the crystal's structure and ground state.", "The magnetic order is undecided, since the lowest states are too close to rank with confidence. The spins lie 8.6 Å or more apart and hardly couple, so they would be paramagnetic at all but the lowest temperatures.", "A distortion to a lower symmetry strains the crystal by up to 1.4% and shifts atoms by up to 0.02 Å, which is averaged out in the structure that is given."]}, "run_times": {"this_property": ["r²SCAN+rVV10 single point with band energies, 7 runs (10 atoms, 108 k-points, spin-polarised): from 30 s (bands at 60 k-points) to 2.5 min (bands at 208 k-points) on 16 vCPUs, summing to 8.9 min.", "BoltzTraP2, band interpolation and Boltzmann transport (10 atoms, 9 bands, 384 irreducible k-points): 7 s on 4 vCPUs (AMD EPYC).", "Together these used 2.4 vCPU-hours."]}}